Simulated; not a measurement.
{"property": "migration barrier of a dopant or an impurity", "host": "La2O3", "host_structure": "hexagonal", "guest": "Br", "defect": "interstitial Br", "charge": -1, "unpaired_electrons": 0, "choice_of_charge": "A rough first look in r²SCAN tried the charges +1 and −1. This one was taken as the lowest of those over part of the gap. It needn't be the stable one at a given Fermi level.", "definition": "The highest point of the lowest path that was found on which the guest can travel without end in at least one direction, counted from the defect's lowest form (a form is a relaxed local minimum), at a fixed charge and spin. As for diffusion in equilibrium, the path needn't pass through that form, though a guest that starts there has to get out of it first. The guest may take a host atom's site while that atom stays beside it (within 3.3 Å for the lowest form, unless the path has a lower one, and about 4.7 Å on the way, or 0.3 Å more in the larger cell). It leaves out the energy to form the defect, and any trapping at others.", "method": "Plane-wave PAW DFT in our DFT code, on the host's r²SCAN lattice, with the supercell fixed and all atoms free. Forms were relaxed from many starts and joined by climbing-image elastic bands, in r²SCAN at 420 eV, in 90 sites with one mean-value k-point. The search then went on from its low forms and hops in 240 sites with the Γ point. In all it took 103 relaxations and 109 bands in r²SCAN. r²SCAN's barrier is from single points on the deciding structures, at 520 eV with one mean-value k-point. HSE06's adds to each of those the change from r²SCAN to HSE06 in the 90-site cell, where both relaxed the forms and the bands. HSE06 had no search of its own. The barrier has no spin polarisation. Single points at 420 eV, with the searches' k-points, then tested the lowest form and the highest saddle against r²SCAN's triplet and, if that lay under 2.5 eV above, against a start with opposite spins. Warnings about magnetism can come from those. A charged cell has a uniform background, and no correction, which would nearly cancel in a barrier. There is no zero-point, thermal, spin–orbit or added dispersion term.", "known_errors": "Against measured barriers of interstitials, r²SCAN missed 13 in covalent semiconductors, mostly silicon, by 0.11 eV on average (at worst 0.75 too low); 5 of H, Li and He in TiO₂, SnO₂ and In₂O₃ by 0.42 eV on average (at worst 1.15 too low); and 10 loosely measured ones, most in nitrides, by 0.43 eV on average (at worst 1.15 too low). HSE06 did about as well. None was of a halogen or in HfO₂, ZrO₂ or Al₂O₃, and a measured barrier can include trapping or be along a harder direction. The search can miss a lower form or path. A second one, with other random starts and twice the effort, moved 3 of 97 barriers by over 0.1 eV. VASP, on the same structures, came within 0.02 eV of 18 r²SCAN barriers of closed-shell defects in hosts with a gap, on average, and 0.11 at worst.", "migration_barrier_eV": {"r2SCAN": 0.91, "HSE06": 0.93}, "r2SCAN_barrier_is_for_travel": "within the (0 0 1) plane", "directions": {"about": "These are r²SCAN's as relaxed, and those by extent count from form A. Directions and planes are in the conventional cell, and stand for their equivalents, which together may span more dimensions than one path does. All but the lowest had a lighter search, and so are upper bounds.", "r2SCAN_barriers_by_extent_of_travel_eV": {"within the (0 0 1) plane": 0.91, "in all three dimensions": 2.39}}, "path": {"about": "Structures and energies here are r²SCAN's as relaxed, before the final single points, and energies count from form A. A letter stands for all of a form's copies by symmetry, and a hop may be taken either way. Up to five of the lowest forms are listed, with those on the path. Other atoms than those named may lie well off their sites.", "forms": {"A": {"r2SCAN_energy_eV": 0.0, "is": "Br between the sites. Nearest to the guest are 5 La at 2.81 to 3.10 Å, 6 O at 2.83 to 3.13 Å, 1 La at 3.32 Å and 2 O at 3.44 Å."}, "B": {"r2SCAN_energy_eV": 0.21, "is": "Br between the sites. Nearest to the guest are 4 O at 2.77 to 2.84 Å, 4 La at 2.81 to 2.95 Å, 2 O at 3.06 Å, 2 La at 3.22 Å and 2 O at 3.41 Å."}, "C": {"r2SCAN_energy_eV": 0.54, "is": "Br on a site of O, with a displaced O atom 3.0 Å from it. Nearest to the guest are 6 La at 2.91 to 2.98 Å and 7 O at 2.96 to 3.39 Å."}, "D": {"r2SCAN_energy_eV": 0.56, "is": "Br on a site of O, with a displaced O atom 2.8 Å from it. Nearest to the guest are 1 O at 2.76 Å, 6 La at 2.86 to 3.02 Å and at least 5 O at 3.06 to 3.25 Å."}, "E": {"r2SCAN_energy_eV": 1.19, "is": "Br between the sites. Nearest to the guest are 6 O at 2.70 Å, 6 La at 2.85 Å and 2 O at 3.23 to 3.24 Å."}}, "hops": [{"hop": 1, "between": ["A", "A"], "largest_moves": "Br by 2.7 Å, O by 1.3 Å and O by 1.3 Å", "r2SCAN_energies_along_it_eV": [0.0, 0.15, 0.21, 0.6, 0.91, 0.65, 0.28, 0.22, 0.1, 0.0], "is_the_highest": true}, {"hop": 2, "between": ["A", "A"], "largest_moves": "O by 1.1 Å, O by 1.1 Å and Br by 0.7 Å", "r2SCAN_energies_along_it_eV": [0.0, 0.09, 0.14, 0.14, 0.12, 0.04, 0.0]}], "a_sequence_of_hops_that_repeats": [1, 2], "at_the_highest_saddle": "Nearest to the guest are 2 La at 2.70 Å, 2 O at 2.76 Å and 4 O at 3.11 Å."}, "r2SCAN_as_relaxed_by_sites_in_the_supercell_eV": {"90": 0.91, "240": 0.91, "90, for the larger cell's form and saddle": 0.91}, "structures": {"about": "The cells are the host's r²SCAN ones. The atoms are those within 4.5 Å of the guest, in Å from it, as r²SCAN relaxed them. The saddle needn't lie beside the lowest form.", "space_group": "P-3m1 (164)", "conventional_cell_ang": [[3.936, 0.0, 0.0], [-1.968, 3.408, 0.0], [0.0, 0.0, 6.124]], "supercell_ang": [[15.743, 0.0, 0.0], [-7.872, 13.634, 0.0], [0.0, 0.0, 18.372]], "lowest_form": ["Br 0.00 0.00 0.00", "La 0.00 -1.81 2.15", "O 0.00 -1.67 -2.29", "O 2.08 1.79 -0.98", "O -2.09 1.79 -0.98", "La 2.06 -0.41 -2.03", "La -2.07 -0.41 -2.02", "O -2.07 -0.51 2.04", "O 2.06 -0.51 2.05", "La 1.95 1.85 1.55", "La -1.95 1.85 1.55", "O 0.00 3.02 0.84", "La 0.00 2.92 -1.58", "O 0.00 1.08 -3.26", "O -0.01 1.08 3.27", "O 0.00 -3.66 0.75", "O 3.77 -1.45 -0.82", "O -3.77 -1.45 -0.83", "La 0.00 -3.89 -1.66"], "highest_saddle": ["Br 0.00 0.00 0.00", "La 1.20 -0.69 2.33", "La -1.20 0.69 -2.33", "O -1.15 0.66 2.42", "O 1.15 -0.66 -2.42", "O 2.93 0.41 0.97", "O -1.11 2.74 -0.97", "O 1.11 -2.74 0.97", "O -2.93 -0.41 -0.97", "La 2.96 0.52 -1.54", "La 1.03 -2.83 -1.54", "La -1.04 2.83 1.54", "La -2.97 -0.52 1.54", "O 1.39 1.79 3.24", "O -1.39 -1.79 -3.24", "O 0.85 2.10 -3.24", "O -0.85 -2.10 3.24", "O 2.91 2.76 -0.90", "O -0.94 -3.90 -0.90", "O 0.94 3.90 0.90", "O -2.91 -2.76 0.90", "La 2.93 2.75 1.56", "La 0.92 3.91 -1.56", "La -0.92 -3.91 1.56", "La -2.93 -2.75 -1.56"]}, "warnings_in_any_run_including_those_set_aside": {"cutoff_below_recommended": "The cutoff of 420 eV is below the recommended 500 eV.", "barrier_in_doubt": "The path is highest at an end point, so it has no barrier, to the accuracy of force_tolerance.", "neb_end_point": "The last end point is at least 0.127 eV higher than another geometry on the same side of the energy maximum, so the barrier from this end point is underestimated.", "lost_moment": "An atom or the cell lost its initial magnetic moment."}, "run_times": ["a first look at one charge, with several r²SCAN relaxations side by side, in our DFT code (91 atoms): 435 s on 16 vCPUs (AMD EPYC).", "a stretch of the search, which is many r²SCAN relaxations and elastic bands, in our DFT code, 5 runs (91 to 241 atoms): 1,429 to 6,528 s each on 16 vCPUs (AMD EPYC).", "r²SCAN single point, in our DFT code, 2 runs (91 atoms): 34 to 38 s each on 16 vCPUs (AMD EPYC).", "r²SCAN single point, at the higher cutoff and on the finer mesh, in our DFT code, 2 runs (241 atoms): 161 to 192 s each on 16 vCPUs (AMD EPYC).", "relaxations in r²SCAN and then in HSE06, in our DFT code (91 atoms): 136 s on 16 vCPUs (AMD EPYC).", "elastic bands in r²SCAN and then in HSE06, with their ends' relaxations, in our DFT code (91 atoms): 685 s on 16 vCPUs (AMD EPYC).", "HSE06 single point, in our DFT code (91 atoms): 81 s on 16 vCPUs (AMD EPYC).", "r²SCAN single points that test a closed shell against spin-polarised states, in our DFT code, 3 runs (91 to 241 atoms): 95 to 371 s each on 16 vCPUs (AMD EPYC)."]}